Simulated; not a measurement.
{"formula": "CdGe(PO4)2", "space_group": "C2/m", "property": "Bader charges", "method": {"name": "r²SCAN, with Bader's analysis of the density", "program": "our DFT code", "known_error": "In our tests on over 100 crystals, our DFT code's and VASP's mean charges of an element differed by 0.01 e in the median, and by about 0.3 e at most, in perchlorates, where our DFT code's match a calculation with all the electrons."}, "notes": ["A Bader charge is not an oxidation state: in a salt it's usually smaller, and in an alloy it also counts how the atoms share the space.", "Our own script averages the atoms' charges, and gives any maximum of the density on a bond between two like atoms of a non-metal or metalloid to those atoms.", "The remaining notes are on the crystal's structure and ground state.", "The gap in r²SCAN is typically 20 to 30% too narrow, by our tests."], "values": {"mean_charges_e": {"Cd": 1.48, "Ge": 2.68, "P": 3.89, "O": -1.49}, "mean_basin_volumes_Å3": {"Cd": 14.7, "Ge": 5.8, "P": 2.8, "O": 13.8}}, "structure": {"cell": {"a": 7.776, "b": 5.146, "c": 6.833, "beta": 90.39}, "sites": [["Cd", "2a", 0, 0, 0], ["Ge", "2c", 0, 0, 0.5], ["P", "4i", 0.3528, 0, 0.28], ["O", "4i", 0.2309, 0, 0.4544], ["O", "4i", 0.2734, 0, 0.0797], ["O", "8j", 0.03, 0.2535, 0.7008]], "relaxed_in": "r²SCAN", "starting_structure": "a calculated one, made by putting other elements into a structure from the Materials Project or the Crystallography Open Database and relaxing it with the learned potential PET-OMat"}, "ground_state": {"method": "r²SCAN", "program": "our DFT code", "energy_above_hull_meV_per_atom": 8, "magnetic_order": "none"}, "run_times": {"this_property": ["Our DFT code, r²SCAN single point with Bader charges (12 atoms, 288 k-points): 50 s on 4 vCPUs (Intel Xeon)."]}}